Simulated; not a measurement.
{"material": "amorphous Ba₀.₇Ta₀.₃O₁.₄₅ on 4H-SiC", "family": "amorphous insulators on GaN and silicon carbide", "design": {"channel": "4H-SiC", "host": "Ba", "guest": "Ta", "share": 0.3, "nitrogen": 0}, "what": "one periodic stack of amorphous Ba₀.₇Ta₀.₃O₁.₄₅ and 4H-SiC(0001), with two interfaces", "formula": "Ba24Ta10C120H24O61Si120", "method": "Quenched from the melt with the learned potential PET-MAD, and partly relaxed in r²SCAN with the channel's inner planes held. The barriers use this stack's line-up, HSE06 edges for the channel, and dielectric-dependent PBE0 edges for the vibrating glass. The channel is two mirrored halves, whose backs are capped with hydrogen and face each other across a gap.", "check_against_measurements": {"summary": "Barriers for holes were compared with 18 photoemission values from three groups, mostly of simple oxides on GaN. A change of insulator within one group's values was 0.63 eV off, against 1.03 eV for predicting no change, but among the metal oxides alone it was hardly better than predicting no change. Barriers for electrons failed the same check (1.6 eV off, no better than no change), and oxynitrides, the interface's own dipole and the other properties are unchecked.", "properties": {"barrier for holes": {"bar": "missed, with an error in a change of 0.63 eV, where 0.5 was allowed and predicting no change gives 1.03", "least_change_taken_as_resolved": "0.65 eV"}}, "failed": {"barrier for electrons": "an error in a change of 1.63 eV, against a bar of 0.50 and 1.60 for predicting no change"}}, "known_limit": "Against 12 measured cases on GaN and SiC, ten of this method's conduction edges were within about 0.8 eV, as often high as low. MgO's was about 3 eV too low, and that of an oxide of Al and Ti 1.5 eV too high. So a change in the barrier for electrons between insulators was no better than predicting none.", "caveats": ["By our own rule, a cell is partly crystallised if its cations' strongest Bragg peak is over half a perfect crystal's. Glassy ones have 0.15 to 0.4 of it, and some lie between.", "The hybrid's gaps of these glasses can miss those of real films by about 2 eV either way. Silica's is 9.9 eV against a measured 8.9 (Afanas'ev and Stesmans, 2000), and MgO's barriers on GaN are 2.3 eV for holes and 0.1 for electrons, against a measured 1.2 and 2.8 (Supardan and colleagues, 2019)."], "quench_ps": 13.8, "partly_crystallised": false, "strongest_bragg_peak_of_the_cations": 0.471, "barriers_ev": {"electrons": 0.396, "holes": 1.577}, "r2scan_gap_at_one_k_point_ev": 1.127, "largest_force_left_ev_angstrom": 0.08, "structure_from_learned_potential": {"lattice_angstrom": [[9.228, 5.328, 0.0], [-9.228, 5.328, 0.0], [0.0, 0.0, 48.688]], "sites_fractional": [["Si", 0.9935, 0.4978, 0.5624], ["Si", 0.1678, 0.8367, 0.5647], ["Si", 0.9972, 0.0037, 0.5659], ["Si", 0.1672, 0.343, 0.5633], ["Si", 0.3356, 0.6687, 0.5526], ["Si", 0.331, 0.1667, 0.5655], ["Si", 0.5036, 0.501, 0.563], ["Si", 0.6584, 0.8256, 0.5633], ["Si", 0.4985, 0.9993, 0.5653], ["Si", 0.6646, 0.3341, 0.5648], ["Si", 0.8291, 0.6651, 0.5631], ["Si", 0.8338, 0.1732, 0.5641], ["C", 0.165, 0.6662, 0.5504], ["C", 0.333, 0.0008, 0.5511], ["C", 0.1649, 0.1706, 0.5517], ["C", 0.3377, 0.502, 0.549], ["C", 0.5, 0.8372, 0.5486], ["C", 0.4986, 0.3323, 0.5508], ["C", 0.6657, 0.6658, 0.549], ["C", 0.8289, 0.0004, 0.5519], ["C", 0.6648, 0.1678, 0.5513], ["C", 0.83, 0.4992, 0.5497], ["C", 0.9994, 0.8354, 0.5516], ["C", 0.9989, 0.3355, 0.5494], ["Si", 0.1652, 0.6669, 0.5104], ["Si", 0.3333, 0.0009, 0.5122], ["Si", 0.1659, 0.1667, 0.5123], ["Si", 0.3345, 0.4989, 0.51], ["Si", 0.5014, 0.8356, 0.51], ["Si", 0.5001, 0.3327, 0.5119], ["Si", 0.667, 0.6664, 0.511], ["Si", 0.8331, 0.0003, 0.5123], ["Si", 0.666, 0.1672, 0.5121], ["Si", 0.8318, 0.499, 0.5113], ["Si", 0.0001, 0.8347, 0.5122], ["Si", 0.9989, 0.3326, 0.5111], ["C", 0.1667, 0.5, 0.4983], ["C", 0.3333, 0.8333, 0.4983], ["C", 0.1667, 1.0, 0.4983], ["C", 0.3333, 0.3333, 0.4983], ["C", 0.5, 0.6667, 0.4983], ["C", 0.5, 0.1667, 0.4983], ["C", 0.6667, 0.5, 0.4983], ["C", 0.8333, 0.8333, 0.4983], ["C", 0.6667, 1.0, 0.4983], ["C", 0.8333, 0.3333, 0.4983], ["C", 0.0, 0.6667, 0.4983], ["C", 0.0, 0.1667, 0.4983], ["Si", 0.1667, 0.5, 0.4594], ["Si", 0.3333, 0.8333, 0.4594], ["Si", 0.1667, 1.0, 0.4594], ["Si", 0.3333, 0.3333, 0.4594], ["Si", 0.5, 0.6667, 0.4594], ["Si", 0.5, 0.1667, 0.4594], ["Si", 0.6667, 0.5, 0.4594], ["Si", 0.8333, 0.8333, 0.4594], ["Si", 0.6667, 1.0, 0.4594], ["Si", 0.8333, 0.3333, 0.4594], ["Si", 0.0, 0.6667, 0.4594], ["Si", 0.0, 0.1667, 0.4594], ["C", 0.1667, 0.6667, 0.4465], ["C", 0.3333, 0.0, 0.4465], ["C", 0.1667, 0.1667, 0.4465], ["C", 0.3333, 0.5, 0.4465], ["C", 0.5, 0.8333, 0.4465], ["C", 0.5, 0.3333, 0.4465], ["C", 0.6667, 0.6667, 0.4465], ["C", 0.8333, 0.0, 0.4465], ["C", 0.6667, 0.1667, 0.4465], ["C", 0.8333, 0.5, 0.4465], ["C", 0.0, 0.8333, 0.4465], ["C", 0.0, 0.3333, 0.4465], ["Si", 0.1667, 0.6667, 0.4077], ["Si", 0.3333, 0.0, 0.4077], ["Si", 0.1667, 0.1667, 0.4077], ["Si", 0.3333, 0.5, 0.4077], ["Si", 0.5, 0.8333, 0.4077], ["Si", 0.5, 0.3333, 0.4077], ["Si", 0.6667, 0.6667, 0.4077], ["Si", 0.8333, 0.0, 0.4077], ["Si", 0.6667, 0.1667, 0.4077], ["Si", 0.8333, 0.5, 0.4077], ["Si", 0.0, 0.8333, 0.4077], ["Si", 0.0, 0.3333, 0.4077], ["C", 1.0, 0.5, 0.3949], ["C", 0.1667, 0.8333, 0.3949], ["C", 0.0, 0.0, 0.3949], ["C", 0.1667, 0.3333, 0.3949], ["C", 0.3333, 0.6667, 0.3949], ["C", 0.3333, 0.1667, 0.3949], ["C", 0.5, 0.5, 0.3949], ["C", 0.6667, 0.8333, 0.3949], ["C", 0.5, 1.0, 0.3949], ["C", 0.6667, 0.3333, 0.3949], ["C", 0.8333, 0.6667, 0.3949], ["C", 0.8333, 0.1667, 0.3949], ["Si", 1.0, 0.5, 0.356], ["Si", 0.1667, 0.8333, 0.356], ["Si", 0.0, 0.0, 0.356], ["Si", 0.1667, 0.3333, 0.356], ["Si", 0.3333, 0.6667, 0.356], ["Si", 0.3333, 0.1667, 0.356], ["Si", 0.5, 0.5, 0.356], ["Si", 0.6667, 0.8333, 0.356], ["Si", 0.5, 1.0, 0.356], ["Si", 0.6667, 0.3333, 0.356], ["Si", 0.8333, 0.6667, 0.356], ["Si", 0.8333, 0.1667, 0.356], ["C", 0.1667, 0.6667, 0.343], ["C", 0.3333, 0.0, 0.343], ["C", 0.1667, 0.1667, 0.343], ["C", 0.3333, 0.5, 0.343], ["C", 0.5, 0.8333, 0.343], ["C", 0.5, 0.3333, 0.343], ["C", 0.6667, 0.6667, 0.343], ["C", 0.8333, 0.0, 0.343], ["C", 0.6667, 0.1667, 0.343], ["C", 0.8333, 0.5, 0.343], ["C", 0.0, 0.8333, 0.343], ["C", 0.0, 0.3333, 0.343], ["H", 0.1667, 0.6667, 0.3211], ["H", 0.3333, 0.0, 0.3211], ["H", 0.1667, 0.1667, 0.3211], ["H", 0.3333, 0.5, 0.3211], ["H", 0.5, 0.8333, 0.3211], ["H", 0.5, 0.3333, 0.3211], ["H", 0.6667, 0.6667, 0.3211], ["H", 0.8333, 0.0, 0.3211], ["H", 0.6667, 0.1667, 0.3211], ["H", 0.8333, 0.5, 0.3211], ["H", 0.0, 0.8333, 0.3211], ["H", 0.0, 0.3333, 0.3211], ["Si", 0.9988, 0.5034, 0.998], ["Si", 0.1733, 0.8353, 0.0002], ["Si", 0.0053, 0.9985, 0.998], ["Si", 0.1639, 0.3403, 0.9984], ["Si", 0.3325, 0.668, 0.0098], ["Si", 0.335, 0.1688, 0.0081], ["Si", 0.4987, 0.5015, 0.9984], ["Si", 0.6641, 0.8281, 0.9984], ["Si", 0.5017, 0.0006, 0.9983], ["Si", 0.6669, 0.3323, 0.9972], ["Si", 0.8329, 0.6682, 0.9987], ["Si", 0.8319, 0.1653, 0.9966], ["C", 0.1648, 0.6664, 0.0142], ["C", 0.337, 0.0028, 0.0136], ["C", 0.1673, 0.1714, 0.0121], ["C", 0.3329, 0.5001, 0.0133], ["C", 0.5009, 0.8354, 0.0134], ["C", 0.5024, 0.3365, 0.0125], ["C", 0.6648, 0.6646, 0.0127], ["C", 0.8348, 0.9985, 0.0107], ["C", 0.667, 0.1666, 0.0115], ["C", 0.8313, 0.4998, 0.0117], ["C", 0.0036, 0.8334, 0.0124], ["C", 0.997, 0.3341, 0.0116], ["Si", 0.1645, 0.6659, 0.0528], ["Si", 0.3343, 0.0003, 0.0526], ["Si", 0.1652, 0.1671, 0.052], ["Si", 0.3333, 0.4992, 0.0525], ["Si", 0.5019, 0.8351, 0.0525], ["Si", 0.5023, 0.335, 0.0521], ["Si", 0.6669, 0.6666, 0.0512], ["Si", 0.8337, 0.9995, 0.0504], ["Si", 0.6677, 0.1674, 0.0506], ["Si", 0.8327, 0.4993, 0.0507], ["Si", 0.9997, 0.8331, 0.0511], ["Si", 0.9983, 0.333, 0.0507], ["C", 0.1667, 0.5, 0.0645], ["C", 0.3333, 0.8333, 0.0645], ["C", 0.1667, 1.0, 0.0645], ["C", 0.3333, 0.3333, 0.0645], ["C", 0.5, 0.6667, 0.0645], ["C", 0.5, 0.1667, 0.0645], ["C", 0.6667, 0.5, 0.0645], ["C", 0.8333, 0.8333, 0.0645], ["C", 0.6667, 1.0, 0.0645], ["C", 0.8333, 0.3333, 0.0645], ["C", 0.0, 0.6667, 0.0645], ["C", 0.0, 0.1667, 0.0645], ["Si", 0.1667, 0.5, 0.1034], ["Si", 0.3333, 0.8333, 0.1034], ["Si", 0.1667, 1.0, 0.1034], ["Si", 0.3333, 0.3333, 0.1034], ["Si", 0.5, 0.6667, 0.1034], ["Si", 0.5, 0.1667, 0.1034], ["Si", 0.6667, 0.5, 0.1034], ["Si", 0.8333, 0.8333, 0.1034], ["Si", 0.6667, 1.0, 0.1034], ["Si", 0.8333, 0.3333, 0.1034], ["Si", 0.0, 0.6667, 0.1034], ["Si", 0.0, 0.1667, 0.1034], ["C", 0.1667, 0.6667, 0.1164], ["C", 0.3333, 0.0, 0.1164], ["C", 0.1667, 0.1667, 0.1164], ["C", 0.3333, 0.5, 0.1164], ["C", 0.5, 0.8333, 0.1164], ["C", 0.5, 0.3333, 0.1164], ["C", 0.6667, 0.6667, 0.1164], ["C", 0.8333, 0.0, 0.1164], ["C", 0.6667, 0.1667, 0.1164], ["C", 0.8333, 0.5, 0.1164], ["C", 0.0, 0.8333, 0.1164], ["C", 0.0, 0.3333, 0.1164], ["Si", 0.1667, 0.6667, 0.1552], ["Si", 0.3333, 0.0, 0.1552], ["Si", 0.1667, 0.1667, 0.1552], ["Si", 0.3333, 0.5, 0.1552], ["Si", 0.5, 0.8333, 0.1552], ["Si", 0.5, 0.3333, 0.1552], ["Si", 0.6667, 0.6667, 0.1552], ["Si", 0.8333, 0.0, 0.1552], ["Si", 0.6667, 0.1667, 0.1552], ["Si", 0.8333, 0.5, 0.1552], ["Si", 0.0, 0.8333, 0.1552], ["Si", 0.0, 0.3333, 0.1552], ["C", 1.0, 0.5, 0.168], ["C", 0.1667, 0.8333, 0.168], ["C", 0.0, 0.0, 0.168], ["C", 0.1667, 0.3333, 0.168], ["C", 0.3333, 0.6667, 0.168], ["C", 0.3333, 0.1667, 0.168], ["C", 0.5, 0.5, 0.168], ["C", 0.6667, 0.8333, 0.168], ["C", 0.5, 1.0, 0.168], ["C", 0.6667, 0.3333, 0.168], ["C", 0.8333, 0.6667, 0.168], ["C", 0.8333, 0.1667, 0.168], ["Si", 1.0, 0.5, 0.2069], ["Si", 0.1667, 0.8333, 0.2069], ["Si", 0.0, 0.0, 0.2069], ["Si", 0.1667, 0.3333, 0.2069], ["Si", 0.3333, 0.6667, 0.2069], ["Si", 0.3333, 0.1667, 0.2069], ["Si", 0.5, 0.5, 0.2069], ["Si", 0.6667, 0.8333, 0.2069], ["Si", 0.5, 1.0, 0.2069], ["Si", 0.6667, 0.3333, 0.2069], ["Si", 0.8333, 0.6667, 0.2069], ["Si", 0.8333, 0.1667, 0.2069], ["C", 0.1667, 0.6667, 0.2198], ["C", 0.3333, 0.0, 0.2198], ["C", 0.1667, 0.1667, 0.2198], ["C", 0.3333, 0.5, 0.2198], ["C", 0.5, 0.8333, 0.2198], ["C", 0.5, 0.3333, 0.2198], ["C", 0.6667, 0.6667, 0.2198], ["C", 0.8333, 0.0, 0.2198], ["C", 0.6667, 0.1667, 0.2198], ["C", 0.8333, 0.5, 0.2198], ["C", 0.0, 0.8333, 0.2198], ["C", 0.0, 0.3333, 0.2198], ["H", 0.1667, 0.6667, 0.2418], ["H", 0.3333, 0.0, 0.2418], ["H", 0.1667, 0.1667, 0.2418], ["H", 0.3333, 0.5, 0.2418], ["H", 0.5, 0.8333, 0.2418], ["H", 0.5, 0.3333, 0.2418], ["H", 0.6667, 0.6667, 0.2418], ["H", 0.8333, 0.0, 0.2418], ["H", 0.6667, 0.1667, 0.2418], ["H", 0.8333, 0.5, 0.2418], ["H", 0.0, 0.8333, 0.2418], ["H", 0.0, 0.3333, 0.2418], ["O", 0.0571, 0.1703, 0.909], ["O", 0.4969, 0.3816, 0.6482], ["O", 0.8834, 0.917, 0.7941], ["Ba", 0.3024, 0.7681, 0.806], ["O", 0.7928, 0.6195, 0.7433], ["O", 0.7567, 0.0485, 0.7558], ["O", 0.8944, 0.6128, 0.8899], ["Ta", 0.4091, 0.2955, 0.71], ["O", 0.8466, 0.2024, 0.5977], ["Ba", 0.1773, 0.4471, 0.7403], ["O", 0.144, 0.6264, 0.7055], ["O", 0.8219, 0.1519, 0.8142], ["O", 0.636, 0.857, 0.7007], ["Ba", 0.8382, 0.5218, 0.6962], ["O", 0.3768, 0.5884, 0.7747], ["Ta", 0.2346, 0.8202, 0.6977], ["O", 0.2005, 0.2557, 0.6976], ["O", 0.1851, 0.3904, 0.595], ["O", 0.7881, 0.892, 0.8655], ["O", 0.6385, 0.8104, 0.966], ["O", 0.4776, 0.4881, 0.9657], ["Ba", 0.7502, 0.9703, 0.6285], ["O", 0.0162, 0.423, 0.8714], ["O", 0.4649, 0.493, 0.7123], ["O", 0.4942, 0.9835, 0.9659], ["O", 0.2864, 0.2976, 0.847], ["O", 0.6198, 0.7943, 0.5949], ["O", 0.808, 0.6482, 0.596], ["Ta", 0.4389, 0.3887, 0.8717], ["O", 0.6981, 0.6754, 0.645], ["O", 0.2105, 0.8396, 0.9686], ["Ba", 0.6337, 0.7438, 0.7467], ["O", 0.6716, 0.3436, 0.599], ["O", 0.6972, 0.418, 0.7921], ["Ta", 0.6456, 0.5082, 0.6245], ["Ba", 0.6054, 0.1894, 0.8302], ["Ta", 0.8864, 0.0887, 0.785], ["Ba", 0.8317, 0.9632, 0.9318], ["O", 0.343, 0.8336, 0.6662], ["Ta", 0.6354, 0.9278, 0.8709], ["O", 0.9829, 0.0335, 0.6648], ["Ba", 0.6586, 0.5184, 0.9299], ["O", 0.507, 0.4957, 0.5966], ["O", 0.034, 0.0067, 0.9652], ["O", 0.3976, 0.0416, 0.795], ["Ba", 0.3919, 0.3828, 0.7954], ["O", 0.7448, 0.1994, 0.6499], ["O", 0.1013, 0.7185, 0.8437], ["O", 0.3024, 0.0921, 0.6891], ["O", 0.9952, 0.0047, 0.7261], ["Ba", 0.8436, 0.7169, 0.8355], ["O", 0.1694, 0.8198, 0.5976], ["Ta", 0.8672, 0.3553, 0.6261], ["O", 0.65, 0.3273, 0.9641], ["O", 0.1864, 0.6864, 0.9048], ["Ba", 0.8052, 0.1031, 0.7013], ["O", 0.8896, 0.4083, 0.7457], ["O", 0.5921, 0.4982, 0.8483], ["O", 0.0365, 0.4163, 0.645], ["O", 0.5023, 0.9827, 0.5979], ["O", 0.0145, 0.5296, 0.9656], ["Ba", 0.2443, 0.65, 0.6181], ["O", 0.4179, 0.4919, 0.9005], ["Ta", 0.0978, 0.0446, 0.6943], ["Ba", 0.1432, 0.9661, 0.7682], ["Ba", 0.2026, 0.2506, 0.6314], ["O", 0.5593, 0.8679, 0.906], ["Ba", 0.3859, 0.6903, 0.9407], ["Ba", 0.4838, 0.6563, 0.6735], ["Ba", 0.0012, 0.3646, 0.9283], ["Ba", 0.5534, 0.1319, 0.7532], ["O", 0.8314, 0.678, 0.9657], ["O", 0.3295, 0.164, 0.5985], ["O", 0.172, 0.3574, 0.9656], ["Ta", 0.8518, 0.528, 0.768], ["O", 0.8289, 0.1638, 0.9632], ["O", 0.3608, 0.2357, 0.7458], ["O", 0.8125, 0.4926, 0.6417], ["O", 0.3201, 0.9071, 0.7308], ["O", 0.0671, 0.8372, 0.6883], ["Ba", 0.9872, 0.8118, 0.6318], ["Ba", 0.0116, 0.1909, 0.8584], ["O", 0.9889, 0.5007, 0.5957], ["O", 0.5063, 0.8883, 0.8424], ["Ba", 0.4664, 0.1119, 0.6382], ["O", 0.0157, 0.676, 0.7851], ["Ta", 0.056, 0.6105, 0.8757], ["O", 0.9909, 0.0072, 0.5994], ["O", 0.5839, 0.2955, 0.7075], ["Ba", 0.262, 0.2256, 0.9373], ["O", 0.4785, 0.2625, 0.8921], ["Ba", 0.0457, 0.7869, 0.9341], ["O", 0.7211, 0.1248, 0.8765], ["O", 0.0819, 0.2214, 0.7783], ["Ba", 0.59, 0.1305, 0.9262]]}, "structure_after_r2scan": {"lattice_angstrom": [[9.228, 5.328, 0.0], [-9.228, 5.328, 0.0], [0.0, 0.0, 48.688]], "sites_fractional": [["Si", 0.9951, 0.4975, 0.562], ["Si", 0.1698, 0.8353, 0.5645], ["Si", 0.9977, 0.0012, 0.5659], ["Si", 0.1667, 0.3403, 0.5633], ["Si", 0.3361, 0.6678, 0.5526], ["Si", 0.3319, 0.1649, 0.5652], ["Si", 0.5032, 0.4995, 0.5627], ["Si", 0.6575, 0.8239, 0.5631], ["Si", 0.4997, 0.9987, 0.5646], ["Si", 0.6656, 0.333, 0.5643], ["Si", 0.829, 0.6634, 0.5626], ["Si", 0.8344, 0.172, 0.5637], ["C", 0.1656, 0.6656, 0.55], ["C", 0.3337, 0.0, 0.5508], ["C", 0.1653, 0.1688, 0.5518], ["C", 0.3369, 0.5006, 0.5491], ["C", 0.5, 0.8359, 0.5483], ["C", 0.4989, 0.3312, 0.5507], ["C", 0.6657, 0.6648, 0.549], ["C", 0.8293, 0.999, 0.5521], ["C", 0.6658, 0.1671, 0.551], ["C", 0.8309, 0.4985, 0.5496], ["C", 0.0, 0.8337, 0.5518], ["C", 0.9995, 0.3343, 0.5494], ["Si", 0.1656, 0.6667, 0.5103], ["Si", 0.3334, 0.0007, 0.5121], ["Si", 0.1658, 0.1664, 0.5124], ["Si", 0.3344, 0.4989, 0.51], ["Si", 0.501, 0.8351, 0.5099], ["Si", 0.5003, 0.3325, 0.5119], ["Si", 0.667, 0.6661, 0.511], ["Si", 0.833, 0.9998, 0.5124], ["Si", 0.6661, 0.1671, 0.512], ["Si", 0.8319, 0.4987, 0.5113], ["Si", 0.0003, 0.8344, 0.5123], ["Si", 0.999, 0.3324, 0.5112], ["C", 0.1667, 0.5, 0.4983], ["C", 0.3333, 0.8333, 0.4983], ["C", 0.1667, 1.0, 0.4983], ["C", 0.3333, 0.3333, 0.4983], ["C", 0.5, 0.6667, 0.4983], ["C", 0.5, 0.1667, 0.4983], ["C", 0.6667, 0.5, 0.4983], ["C", 0.8333, 0.8333, 0.4983], ["C", 0.6667, 1.0, 0.4983], ["C", 0.8333, 0.3333, 0.4983], ["C", 0.0, 0.6667, 0.4983], ["C", 0.0, 0.1667, 0.4983], ["Si", 0.1667, 0.5, 0.4594], ["Si", 0.3333, 0.8333, 0.4594], ["Si", 0.1667, 1.0, 0.4594], ["Si", 0.3333, 0.3333, 0.4594], ["Si", 0.5, 0.6667, 0.4594], ["Si", 0.5, 0.1667, 0.4594], ["Si", 0.6667, 0.5, 0.4594], ["Si", 0.8333, 0.8333, 0.4594], ["Si", 0.6667, 1.0, 0.4594], ["Si", 0.8333, 0.3333, 0.4594], ["Si", 0.0, 0.6667, 0.4594], ["Si", 0.0, 0.1667, 0.4594], ["C", 0.1667, 0.6667, 0.4465], ["C", 0.3333, 0.0, 0.4465], ["C", 0.1667, 0.1667, 0.4465], ["C", 0.3333, 0.5, 0.4465], ["C", 0.5, 0.8333, 0.4465], ["C", 0.5, 0.3333, 0.4465], ["C", 0.6667, 0.6667, 0.4465], ["C", 0.8333, 0.0, 0.4465], ["C", 0.6667, 0.1667, 0.4465], ["C", 0.8333, 0.5, 0.4465], ["C", 0.0, 0.8333, 0.4465], ["C", 0.0, 0.3333, 0.4465], ["Si", 0.1667, 0.6667, 0.4077], ["Si", 0.3333, 0.0, 0.4077], ["Si", 0.1667, 0.1667, 0.4077], ["Si", 0.3333, 0.5, 0.4077], ["Si", 0.5, 0.8333, 0.4077], ["Si", 0.5, 0.3333, 0.4077], ["Si", 0.6667, 0.6667, 0.4077], ["Si", 0.8333, 0.0, 0.4077], ["Si", 0.6667, 0.1667, 0.4077], ["Si", 0.8333, 0.5, 0.4077], ["Si", 0.0, 0.8333, 0.4077], ["Si", 0.0, 0.3333, 0.4077], ["C", 1.0, 0.5, 0.3949], ["C", 0.1667, 0.8333, 0.3949], ["C", 0.0, 0.0, 0.3949], ["C", 0.1667, 0.3333, 0.3949], ["C", 0.3333, 0.6667, 0.3949], ["C", 0.3333, 0.1667, 0.3949], ["C", 0.5, 0.5, 0.3949], ["C", 0.6667, 0.8333, 0.3949], ["C", 0.5, 1.0, 0.3949], ["C", 0.6667, 0.3333, 0.3949], ["C", 0.8333, 0.6667, 0.3949], ["C", 0.8333, 0.1667, 0.3949], ["Si", 1.0, 0.5, 0.356], ["Si", 0.1667, 0.8333, 0.356], ["Si", 0.0, 0.0, 0.356], ["Si", 0.1667, 0.3333, 0.356], ["Si", 0.3333, 0.6667, 0.356], ["Si", 0.3333, 0.1667, 0.356], ["Si", 0.5, 0.5, 0.356], ["Si", 0.6667, 0.8333, 0.356], ["Si", 0.5, 1.0, 0.356], ["Si", 0.6667, 0.3333, 0.356], ["Si", 0.8333, 0.6667, 0.356], ["Si", 0.8333, 0.1667, 0.356], ["C", 0.1667, 0.6667, 0.343], ["C", 0.3333, 0.0, 0.343], ["C", 0.1667, 0.1667, 0.343], ["C", 0.3333, 0.5, 0.343], ["C", 0.5, 0.8333, 0.343], ["C", 0.5, 0.3333, 0.343], ["C", 0.6667, 0.6667, 0.343], ["C", 0.8333, 0.0, 0.343], ["C", 0.6667, 0.1667, 0.343], ["C", 0.8333, 0.5, 0.343], ["C", 0.0, 0.8333, 0.343], ["C", 0.0, 0.3333, 0.343], ["H", 0.1667, 0.6667, 0.3211], ["H", 0.3333, 0.0, 0.3211], ["H", 0.1667, 0.1667, 0.3211], ["H", 0.3333, 0.5, 0.3211], ["H", 0.5, 0.8333, 0.3211], ["H", 0.5, 0.3333, 0.3211], ["H", 0.6667, 0.6667, 0.3211], ["H", 0.8333, 0.0, 0.3211], ["H", 0.6667, 0.1667, 0.3211], ["H", 0.8333, 0.5, 0.3211], ["H", 0.0, 0.8333, 0.3211], ["H", 0.0, 0.3333, 0.3211], ["Si", 0.9997, 0.5012, 0.9974], ["Si", 0.1701, 0.8419, 0.0], ["Si", 0.0008, 0.9972, 0.9993], ["Si", 0.1661, 0.3368, 0.9983], ["Si", 0.3328, 0.6687, 0.0086], ["Si", 0.3348, 0.1668, 0.0088], ["Si", 0.5011, 0.4996, 0.9985], ["Si", 0.6621, 0.8267, 0.9988], ["Si", 0.4988, 0.9973, 0.9991], ["Si", 0.6656, 0.3275, 0.9976], ["Si", 0.8329, 0.6677, 0.9982], ["Si", 0.8304, 0.1613, 0.9968], ["C", 0.1653, 0.6691, 0.0126], ["C", 0.3363, 0.0015, 0.0145], ["C", 0.167, 0.1693, 0.0127], ["C", 0.3338, 0.5004, 0.0126], ["C", 0.5007, 0.8339, 0.0139], ["C", 0.5024, 0.3346, 0.0127], ["C", 0.6657, 0.6638, 0.0125], ["C", 0.8319, 0.9969, 0.0115], ["C", 0.6665, 0.1638, 0.0118], ["C", 0.8319, 0.4984, 0.0111], ["C", 0.9998, 0.8322, 0.013], ["C", 0.9982, 0.3323, 0.011], ["Si", 0.1648, 0.6665, 0.0521], ["Si", 0.3341, 0.0001, 0.0529], ["Si", 0.1653, 0.1667, 0.0522], ["Si", 0.3336, 0.4998, 0.0522], ["Si", 0.5015, 0.8344, 0.0526], ["Si", 0.5021, 0.3345, 0.0521], ["Si", 0.667, 0.6663, 0.051], ["Si", 0.8328, 0.9988, 0.0506], ["Si", 0.6675, 0.1666, 0.0507], ["Si", 0.8329, 0.4989, 0.0503], ["Si", 0.9989, 0.8325, 0.0513], ["Si", 0.9985, 0.3326, 0.0504], ["C", 0.1667, 0.5, 0.0645], ["C", 0.3333, 0.8333, 0.0645], ["C", 0.1667, 1.0, 0.0645], ["C", 0.3333, 0.3333, 0.0645], ["C", 0.5, 0.6667, 0.0645], ["C", 0.5, 0.1667, 0.0645], ["C", 0.6667, 0.5, 0.0645], ["C", 0.8333, 0.8333, 0.0645], ["C", 0.6667, 1.0, 0.0645], ["C", 0.8333, 0.3333, 0.0645], ["C", 0.0, 0.6667, 0.0645], ["C", 0.0, 0.1667, 0.0645], ["Si", 0.1667, 0.5, 0.1034], ["Si", 0.3333, 0.8333, 0.1034], ["Si", 0.1667, 1.0, 0.1034], ["Si", 0.3333, 0.3333, 0.1034], ["Si", 0.5, 0.6667, 0.1034], ["Si", 0.5, 0.1667, 0.1034], ["Si", 0.6667, 0.5, 0.1034], ["Si", 0.8333, 0.8333, 0.1034], ["Si", 0.6667, 1.0, 0.1034], ["Si", 0.8333, 0.3333, 0.1034], ["Si", 0.0, 0.6667, 0.1034], ["Si", 0.0, 0.1667, 0.1034], ["C", 0.1667, 0.6667, 0.1164], ["C", 0.3333, 0.0, 0.1164], ["C", 0.1667, 0.1667, 0.1164], ["C", 0.3333, 0.5, 0.1164], ["C", 0.5, 0.8333, 0.1164], ["C", 0.5, 0.3333, 0.1164], ["C", 0.6667, 0.6667, 0.1164], ["C", 0.8333, 0.0, 0.1164], ["C", 0.6667, 0.1667, 0.1164], ["C", 0.8333, 0.5, 0.1164], ["C", 0.0, 0.8333, 0.1164], ["C", 0.0, 0.3333, 0.1164], ["Si", 0.1667, 0.6667, 0.1552], ["Si", 0.3333, 0.0, 0.1552], ["Si", 0.1667, 0.1667, 0.1552], ["Si", 0.3333, 0.5, 0.1552], ["Si", 0.5, 0.8333, 0.1552], ["Si", 0.5, 0.3333, 0.1552], ["Si", 0.6667, 0.6667, 0.1552], ["Si", 0.8333, 0.0, 0.1552], ["Si", 0.6667, 0.1667, 0.1552], ["Si", 0.8333, 0.5, 0.1552], ["Si", 0.0, 0.8333, 0.1552], ["Si", 0.0, 0.3333, 0.1552], ["C", 1.0, 0.5, 0.168], ["C", 0.1667, 0.8333, 0.168], ["C", 0.0, 0.0, 0.168], ["C", 0.1667, 0.3333, 0.168], ["C", 0.3333, 0.6667, 0.168], ["C", 0.3333, 0.1667, 0.168], ["C", 0.5, 0.5, 0.168], ["C", 0.6667, 0.8333, 0.168], ["C", 0.5, 1.0, 0.168], ["C", 0.6667, 0.3333, 0.168], ["C", 0.8333, 0.6667, 0.168], ["C", 0.8333, 0.1667, 0.168], ["Si", 1.0, 0.5, 0.2069], ["Si", 0.1667, 0.8333, 0.2069], ["Si", 0.0, 0.0, 0.2069], ["Si", 0.1667, 0.3333, 0.2069], ["Si", 0.3333, 0.6667, 0.2069], ["Si", 0.3333, 0.1667, 0.2069], ["Si", 0.5, 0.5, 0.2069], ["Si", 0.6667, 0.8333, 0.2069], ["Si", 0.5, 1.0, 0.2069], ["Si", 0.6667, 0.3333, 0.2069], ["Si", 0.8333, 0.6667, 0.2069], ["Si", 0.8333, 0.1667, 0.2069], ["C", 0.1667, 0.6667, 0.2198], ["C", 0.3333, 0.0, 0.2198], ["C", 0.1667, 0.1667, 0.2198], ["C", 0.3333, 0.5, 0.2198], ["C", 0.5, 0.8333, 0.2198], ["C", 0.5, 0.3333, 0.2198], ["C", 0.6667, 0.6667, 0.2198], ["C", 0.8333, 0.0, 0.2198], ["C", 0.6667, 0.1667, 0.2198], ["C", 0.8333, 0.5, 0.2198], ["C", 0.0, 0.8333, 0.2198], ["C", 0.0, 0.3333, 0.2198], ["H", 0.1667, 0.6667, 0.2418], ["H", 0.3333, 0.0, 0.2418], ["H", 0.1667, 0.1667, 0.2418], ["H", 0.3333, 0.5, 0.2418], ["H", 0.5, 0.8333, 0.2418], ["H", 0.5, 0.3333, 0.2418], ["H", 0.6667, 0.6667, 0.2418], ["H", 0.8333, 0.0, 0.2418], ["H", 0.6667, 0.1667, 0.2418], ["H", 0.8333, 0.5, 0.2418], ["H", 0.0, 0.8333, 0.2418], ["H", 0.0, 0.3333, 0.2418], ["O", 0.0669, 0.1398, 0.9106], ["O", 0.498, 0.3773, 0.6481], ["O", 0.8965, 0.8737, 0.7939], ["Ba", 0.3242, 0.7352, 0.8051], ["O", 0.8326, 0.5926, 0.7405], ["O", 0.7778, 0.0157, 0.7562], ["O", 0.8961, 0.5698, 0.8872], ["Ta", 0.4291, 0.2714, 0.7102], ["O", 0.8479, 0.2005, 0.5974], ["Ba", 0.2054, 0.4174, 0.7401], ["O", 0.1905, 0.6148, 0.7037], ["O", 0.8445, 0.1126, 0.8144], ["O", 0.6437, 0.8205, 0.704], ["Ba", 0.8783, 0.4866, 0.6934], ["O", 0.3973, 0.5513, 0.7767], ["Ta", 0.268, 0.8093, 0.6965], ["O", 0.2186, 0.2295, 0.6982], ["O", 0.1831, 0.3828, 0.5954], ["O", 0.7924, 0.8449, 0.8671], ["O", 0.6341, 0.808, 0.9664], ["O", 0.4875, 0.4832, 0.9655], ["Ba", 0.7552, 0.966, 0.6277], ["O", 0.0092, 0.3737, 0.8692], ["O", 0.475, 0.4656, 0.7144], ["O", 0.4802, 0.9731, 0.9669], ["O", 0.2918, 0.2618, 0.8492], ["O", 0.6171, 0.792, 0.5948], ["O", 0.8064, 0.6443, 0.5957], ["Ta", 0.4495, 0.3497, 0.8725], ["O", 0.6951, 0.6728, 0.6435], ["O", 0.1965, 0.8733, 0.968], ["Ba", 0.6577, 0.7034, 0.7474], ["O", 0.6736, 0.3415, 0.5987], ["O", 0.7361, 0.4, 0.7908], ["Ta", 0.6448, 0.5048, 0.6237], ["Ba", 0.636, 0.1635, 0.8297], ["Ta", 0.907, 0.0493, 0.785], ["Ba", 0.8345, 0.9249, 0.9324], ["O", 0.3801, 0.8306, 0.6653], ["Ta", 0.6436, 0.8887, 0.8714], ["O", 0.9971, 0.0121, 0.6654], ["Ba", 0.664, 0.4918, 0.9301], ["O", 0.5047, 0.4922, 0.5964], ["O", 0.0233, 0.0077, 0.9667], ["O", 0.4251, 0.0219, 0.795], ["Ba", 0.4029, 0.3386, 0.7965], ["O", 0.7548, 0.1999, 0.6496], ["O", 0.112, 0.6759, 0.8429], ["O", 0.3239, 0.0702, 0.6887], ["O", 0.0147, 0.9733, 0.7257], ["Ba", 0.8454, 0.6676, 0.8346], ["O", 0.1765, 0.8179, 0.5974], ["Ta", 0.8702, 0.3548, 0.6251], ["O", 0.6467, 0.3134, 0.9645], ["O", 0.1802, 0.6253, 0.9048], ["Ba", 0.8181, 0.062, 0.7027], ["O", 0.9212, 0.3759, 0.7439], ["O", 0.5993, 0.4283, 0.8469], ["O", 0.0377, 0.4263, 0.6455], ["O", 0.5058, 0.9818, 0.5972], ["O", 0.0172, 0.5213, 0.9645], ["Ba", 0.2569, 0.6482, 0.6168], ["O", 0.4523, 0.4843, 0.8972], ["Ta", 0.1168, 0.0188, 0.6937], ["Ba", 0.1675, 0.9361, 0.7671], ["Ba", 0.2043, 0.2398, 0.6306], ["O", 0.5616, 0.8361, 0.9062], ["Ba", 0.3946, 0.6399, 0.9383], ["Ba", 0.4829, 0.6272, 0.675], ["Ba", 0.0083, 0.3324, 0.9286], ["Ba", 0.5786, 0.111, 0.7528], ["O", 0.8334, 0.6772, 0.9649], ["O", 0.3318, 0.16, 0.5982], ["O", 0.1822, 0.3472, 0.9653], ["Ta", 0.8883, 0.5013, 0.7656], ["O", 0.8252, 0.1526, 0.9633], ["O", 0.3823, 0.2065, 0.7458], ["O", 0.8118, 0.4893, 0.6411], ["O", 0.3466, 0.893, 0.7302], ["O", 0.0934, 0.8147, 0.6867], ["Ba", 0.9891, 0.7986, 0.6307], ["Ba", 0.0172, 0.1441, 0.8592], ["O", 0.9929, 0.5017, 0.5955], ["O", 0.5209, 0.8543, 0.8423], ["Ba", 0.4752, 0.1081, 0.6367], ["O", 0.0561, 0.6479, 0.7818], ["Ta", 0.0574, 0.5627, 0.8742], ["O", 0.9922, 0.0023, 0.5994], ["O", 0.6067, 0.2787, 0.7072], ["Ba", 0.2593, 0.1785, 0.9414], ["O", 0.4745, 0.2264, 0.8967], ["Ba", 0.0482, 0.7334, 0.9332], ["O", 0.7357, 0.0864, 0.8768], ["O", 0.1036, 0.1795, 0.7788], ["Ba", 0.6022, 0.1022, 0.9275]]}, "definitions": "The barrier for holes is the channel's valence edge less the insulator's, and that for electrons is the insulator's conduction edge less the channel's. By our own rule, the glass's valence edge passes over one filled level for every 20 anions, which in oxides usually puts it 0.2 to 0.7 eV under the highest, and with nitrogen can put it further. Its conduction edge passes over up to as many empty levels that are spread over fewer than ten atoms.", "run_times": ["r²SCAN and HSE06 on the channel's crystal (8 atoms): 8 s on 16 vCPUs (Intel Xeon).", "melt, quench and vibrations of the glass with PET-MAD, 6 runs (98 atoms): 1,213 to 2,174 s each on 4 vCPUs (AMD EPYC, Intel Xeon).", "r²SCAN relaxation of the glass in the DFT code, 6 runs (98 atoms): 298 to 1,382 s each on 16 vCPUs (Intel Xeon).", "levels of the glass in the DFT code, once with HSE06 and twice with dielectric-dependent PBE0, 6 runs (98 atoms): 363 to 659 s each on 16 vCPUs (AMD EPYC, Intel Xeon).", "melt and quench of the insulator on the channel with PET-MAD, 10 runs (263 atoms): 556 to 2,105 s each on 16 vCPUs (AMD EPYC, Intel Xeon).", "r²SCAN relaxation of the stack in the DFT code, 10 runs (359 atoms): 225 to 705 s each on 16 vCPUs (Intel Xeon)."]}